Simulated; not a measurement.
{"material": "amorphous B₄₄H₂₈Si₂₈ at 1.985 g/cm³", "family": "covalent amorphous films", "design": {"base": "B", "second": "Si", "second_percent": 28, "third": "H", "third_percent": 28, "fourth": null, "fourth_percent": 0, "packing": 92}, "nominal_atomic_percent": {"B": 44.0, "H": 28.0, "Si": 28.0}, "method": "One cell of this glass, which learned potentials quenched from the melt and DFT then relaxed. One cell's values scatter about the glass's. Springs hindered gas molecules from forming while it was hot, and where there is Si they also hinder any O from bonding to C or H. The density is an input. So fast a quench leaves far more dangling bonds than a real film has, and the composition may really crystallise or unmix. VASP then calculated the cells in r²SCAN+rVV10 at one k-point, without spin. A cell counts as relaxed if no force is over 0.15 eV/Å. A learned potential proposes how the ions follow a strain or a field, and directions in which it slides are pinned. That can leave one cell's modulus a fifth too high. The moduli are Voigt's averages, an upper bound. Neighbours are counted within 0.4 Å of the sum of their covalent radii but not across four-membered rings, and their means are over the atoms other than hydrogen. The mean bond length averages each kind of bond's median, and leaves out bonds to hydrogen. The formation energy is from the elements' crystals and molecules, whose runs had their own cutoff and k-meshes, with no correction. The electrons' responses are plain r²SCAN's. The spectrum is of independent electrons on a finer mesh, with the empty bands raised by HSE06's shift. The index is at 633 nm, from ε∞ in a finite field, with that spectrum's dispersion. A defect's absorption can pull a cell's index below √ε∞.", "check_against_measurements": {"summary": "Against measurements on deposited films, at their measured densities, this method's mean error, and its root-mean-square error in a change, were: Young's modulus 15% high and 31% (9 cases, and 4 with no value); index 31% high and 76% (10 cases, and 7 with no value); dielectric constant κ 4% low and 23% (13 cases, and 1 with no value). Over amorphous materials of all sorts, they were 1% high and 2% for 50 bond lengths, and 1% high and 13% for 53 coordination numbers. The index did no better than predicting no change. No formation energy or thermal conductivity was compared.", "properties": {"Young's modulus": {"bar": "missed, with an error in a change of 31%, against a bar of 22% and 143% for predicting no change", "least_change_taken_as_resolved": "37%"}, "dielectric constant κ": {"bar": "missed, with an error in a change of 23%, against a bar of 15% and 40% for predicting no change", "least_change_taken_as_resolved": "27%"}, "mean bond length": {"bar": "missed, with an error in a change of 2.7% among films, against a bar of 2% and 22% for predicting no change", "least_change_taken_as_resolved": "4%"}, "mean coordination number": {"bar": "missed, with an error in a change of 13% (15% among films), against a bar of 10% and 69% for predicting no change", "least_change_taken_as_resolved": "17%"}}, "failed": {"refractive index": "an error in a change of 76%, against a bar of 3.5% and 18% for predicting no change"}}, "atoms_in_the_cell": {"B": 55, "H": 35, "Si": 35}, "density_g_per_cm3": 1.985, "youngs_modulus_gpa": 99.983, "mean_coordination": 5.3, "mean_bond_length_angstrom": 1.946, "formation_energy_ev_per_atom": 0.102, "pressure_gpa": 3.076, "bulk_modulus_gpa": 63.086, "shear_modulus_gpa": 40.451, "hse06_gap_between_levels_at_gamma_ev": 0.761, "failures": ["It gave no response to a field. Its ε∞ was very uneven or far too large, as a level in the gap can make it, and is left out."], "structure_from_the_learned_potential": {"cubic_cell_side_angstrom": 11.05, "positions_angstrom": {"B": [[2.906, 5.554, 9.994], [2.918, 1.286, 4.208], [1.948, 2.249, 5.528], [3.218, 5.477, 1.856], [2.262, 1.973, 2.653], [6.421, 2.55, 0.874], [5.92, 6.011, 4.573], [10.486, 0.227, 3.423], [0.456, 10.809, 4.903], [5.399, 1.169, 9.482], [4.361, 6.978, 1.719], [2.303, 0.297, 2.658], [3.719, 7.986, 0.301], [8.358, 0.644, 9.789], [0.898, 10.473, 3.094], [5.771, 0.842, 1.398], [5.922, 10.235, 0.545], [0.53, 1.349, 5.947], [4.772, 0.271, 10.973], [0.336, 2.771, 4.7], [5.891, 3.118, 4.46], [0.811, 2.83, 2.879], [5.115, 3.666, 5.906], [6.908, 0.136, 9.025], [10.294, 1.211, 4.83], [7.455, 10.297, 10.554], [2.156, 10.668, 4.197], [6.735, 3.005, 5.996], [7.256, 1.799, 9.143], [5.106, 6.947, 0.146], [0.667, 1.071, 2.249], [4.852, 4.599, 4.489], [2.361, 7.098, 10.636], [2.015, 5.638, 0.484], [7.244, 10.842, 1.321], [6.249, 4.425, 6.909], [7.588, 5.393, 4.679], [10.483, 1.943, 3.283], [6.42, 4.572, 3.679], [4.633, 5.487, 10.315], [5.725, 10.397, 9.9], [2.086, 3.008, 4.012], [5.098, 5.407, 6.042], [4.796, 5.417, 1.025], [7.816, 4.419, 6.161], [5.048, 1.926, 0.08], [6.768, 5.896, 6.145], [7.577, 3.637, 4.6], [6.305, 2.707, 10.211], [7.956, 2.14, 10.874], [8.51, 0.488, 0.435], [1.993, 0.523, 5.572], [3.393, 4.624, 0.325], [7.529, 1.435, 1.511], [3.916, 7.021, 9.89]], "H": [[3.043, 10.842, 1.893], [5.859, 4.182, 8.059], [0.126, 9.846, 5.51], [1.483, 7.71, 10.127], [7.984, 1.773, 2.536], [9.392, 0.495, 9.205], [10.889, 3.77, 5.132], [5.202, 9.489, 9.344], [7.975, 9.255, 10.294], [5.527, 9.28, 1.093], [3.636, 11.008, 0.004], [8.787, 2.997, 10.882], [5.609, 2.148, 3.856], [7.473, 10.213, 2.403], [7.694, 2.396, 8.228], [8.437, 3.058, 4.054], [9.231, 1.199, 5.367], [10.128, 3.142, 8.769], [9.53, 10.675, 3.066], [7.092, 10.662, 7.855], [6.931, 1.934, 6.45], [2.927, 9.664, 4.228], [4.089, 1.263, 4.338], [4.304, 2.888, 6.392], [0.576, 3.751, 2.163], [3.683, 9.156, 0.259], [3.204, 2.43, 1.95], [9.575, 2.464, 2.755], [8.475, 6.04, 4.233], [0.156, 1.377, 7.08], [5.175, 0.788, 2.422], [9.624, 0.286, 0.754], [8.838, 4.407, 6.777], [4.24, 5.974, 6.627], [0.359, 1.025, 1.106]], "Si": [[3.254, 2.674, 0.338], [7.35, 8.778, 3.281], [0.667, 10.466, 10.216], [10.294, 6.914, 9.788], [3.562, 1.362, 8.578], [1.563, 9.438, 8.414], [10.921, 7.054, 3.951], [1.67, 1.568, 10.091], [9.993, 5.799, 2.078], [2.872, 3.004, 7.137], [3.042, 4.735, 3.718], [2.021, 6.535, 4.805], [2.897, 10.788, 7.12], [0.016, 7.846, 7.747], [10.465, 8.734, 0.326], [8.057, 5.434, 0.982], [1.791, 6.541, 7.09], [3.661, 8.296, 4.729], [0.586, 8.648, 2.363], [0.304, 3.45, 9.547], [8.024, 6.286, 9.347], [9.671, 7.794, 5.897], [4.483, 9.193, 6.671], [5.347, 7.58, 3.365], [8.334, 9.538, 5.21], [7.727, 7.284, 7.161], [2.34, 7.322, 1.618], [1.977, 4.701, 8.426], [6.751, 9.373, 6.838], [3.4, 7.864, 8.188], [0.137, 5.199, 0.112], [8.647, 7.814, 1.599], [6.256, 4.315, 1.765], [6.254, 4.596, 9.556], [7.028, 7.408, 0.008]]}}, "structure_relaxed_by_dft": {"cubic_cell_side_angstrom": 11.05, "positions_angstrom": {"B": [[2.868, 5.493, 9.992], [2.939, 1.25, 4.138], [1.904, 2.303, 5.535], [3.151, 5.458, 1.856], [2.33, 1.996, 2.627], [6.428, 2.493, 0.936], [5.87, 6.038, 4.592], [10.501, 0.214, 3.464], [0.417, 10.863, 4.918], [5.501, 1.117, 9.477], [4.287, 6.955, 1.72], [2.326, 0.254, 2.624], [3.643, 7.954, 0.289], [8.477, 0.67, 9.773], [0.874, 10.51, 2.979], [5.857, 0.806, 1.415], [6.118, 9.989, 0.455], [0.556, 1.372, 5.98], [4.899, 0.146, 10.896], [0.343, 2.75, 4.754], [5.873, 3.152, 4.492], [0.855, 2.791, 2.767], [5.07, 3.685, 5.943], [7.069, 0.09, 8.974], [10.29, 1.243, 4.789], [7.708, 10.281, 10.409], [2.172, 10.696, 4.188], [6.717, 3.045, 6.036], [7.311, 1.813, 9.175], [5.024, 6.906, 0.151], [0.742, 1.074, 2.21], [4.824, 4.618, 4.513], [2.293, 7.048, 10.615], [1.954, 5.58, 0.471], [7.28, 10.751, 1.321], [6.214, 4.466, 6.956], [7.544, 5.443, 4.705], [10.53, 2.047, 3.297], [6.388, 4.607, 3.696], [4.584, 5.447, 10.33], [5.846, 10.326, 9.808], [2.168, 2.962, 4.019], [5.047, 5.439, 6.07], [4.731, 5.384, 1.046], [7.779, 4.484, 6.191], [5.09, 1.813, 0.158], [6.719, 5.952, 6.176], [7.556, 3.683, 4.633], [6.356, 2.662, 10.262], [7.991, 2.115, 10.917], [8.589, 0.458, 0.434], [1.949, 0.48, 5.559], [3.35, 4.563, 0.336], [7.589, 1.356, 1.528], [3.854, 6.986, 9.881]], "H": [[3.095, 10.811, 1.866], [5.827, 4.216, 8.107], [0.084, 9.885, 5.508], [1.402, 7.635, 10.103], [8.056, 1.628, 2.58], [9.542, 0.59, 9.198], [10.913, 3.773, 5.149], [5.286, 9.46, 9.201], [8.366, 9.316, 10.122], [5.415, 9.253, 1.071], [3.76, 10.861, 10.964], [8.806, 2.995, 10.963], [5.612, 2.177, 3.885], [7.504, 10.313, 2.525], [7.713, 2.44, 8.258], [8.425, 3.095, 4.108], [9.225, 1.251, 5.33], [10.135, 3.05, 8.761], [9.509, 10.69, 3.131], [7.304, 10.782, 7.76], [6.924, 1.975, 6.496], [2.925, 9.656, 4.185], [4.106, 1.203, 4.318], [4.36, 2.808, 6.44], [0.677, 3.732, 2.056], [3.646, 9.129, 0.227], [3.356, 2.448, 2.06], [9.613, 2.589, 2.797], [8.426, 6.101, 4.257], [0.17, 1.384, 7.112], [5.242, 0.645, 2.421], [9.709, 0.325, 0.795], [8.807, 4.484, 6.802], [4.166, 6.0, 6.644], [0.414, 1.086, 1.075]], "Si": [[3.294, 2.593, 0.411], [7.292, 8.828, 3.269], [0.59, 10.533, 10.186], [10.211, 6.914, 9.792], [3.633, 1.333, 8.563], [1.492, 9.454, 8.422], [10.85, 7.079, 3.929], [1.74, 1.568, 10.076], [9.88, 5.815, 2.039], [2.881, 3.005, 7.133], [3.021, 4.732, 3.718], [1.942, 6.522, 4.813], [2.858, 10.773, 7.114], [10.991, 7.863, 7.747], [10.312, 8.766, 0.31], [7.912, 5.511, 0.923], [1.707, 6.533, 7.106], [3.618, 8.275, 4.762], [0.525, 8.661, 2.317], [0.284, 3.406, 9.56], [7.91, 6.321, 9.512], [9.624, 7.897, 5.882], [4.466, 9.208, 6.686], [5.279, 7.601, 3.357], [8.263, 9.63, 5.199], [7.703, 7.342, 7.186], [2.256, 7.288, 1.579], [1.933, 4.679, 8.416], [6.754, 9.415, 6.885], [3.35, 7.876, 8.183], [0.069, 5.184, 0.091], [8.525, 7.829, 1.562], [6.204, 4.287, 1.778], [6.229, 4.558, 9.646], [6.813, 7.704, 11.029]]}}, "run_times": ["melt and quenches on learned NEPs in LAMMPS, and an anneal on PET-MAD-S 1.6, 6 runs (125 atoms): 3,812 to 6,957 s each on 4 vCPUs (AMD EPYC, Intel Xeon).", "r²SCAN+rVV10 relaxation in VASP, 6 runs (125 atoms): 470 to 969 s each on 16 vCPUs (AMD EPYC, Intel Xeon).", "r²SCAN response to a field in VASP, 4 runs (125 atoms): 702 to 1,292 s each on 16 vCPUs (AMD EPYC, Intel Xeon).", "r²SCAN+rVV10 force constants in VASP, with no result: 643 s on 16 vCPUs (AMD EPYC).", "r²SCAN+rVV10 elastic constants in VASP, 6 runs (125 atoms): 704 to 1,371 s each on 16 vCPUs (AMD EPYC, Intel Xeon).", "HSE06 levels in VASP, 4 runs (125 atoms): 54 to 74 s each on 16 vCPUs (AMD EPYC, Intel Xeon).", "r²SCAN optical spectrum in VASP, 4 runs (125 atoms): 214 to 409 s each on 16 vCPUs (AMD EPYC, Intel Xeon).", "r²SCAN+rVV10 force constants in VASP, 3 runs (125 atoms): 430 to 788 s each on 16 vCPUs (AMD EPYC, Intel Xeon)."]}